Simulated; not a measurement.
{"formula": "HfRuRhSn", "space_group": "I-4m2", "property": "plasma frequency and Fermi velocity", "method": {"name": "r²SCAN", "program": "The DFT code and BoltzTraP2 26.3.1", "known_error": "In our tests on 28 metals, its plasma frequencies missed the measured ones by 13% in the median and were mostly too high, most of all in the magnets Fe and FeSn, at 1.7 and 2.6 times the measured."}, "notes": ["BoltzTraP2 interpolated the bands from 652 irreducible k-points. The sums over the Fermi surface are at 300 K, without spin–orbit coupling. The plasma frequency is Drude's, unscreened. All electrons are taken to have one mean free path λ, which isn't calculated. Correlations that make electrons heavier are left out."], "caution": "Some of these results are doubtful; see the notes after them.", "values": {"plasma_frequency_eV": 4.44, "rms_fermi_velocity_1e5_m_per_s": 7.01, "resistivity_times_mean_free_path_1e-16_ohm_m2": 17.6, "lowest_plasma_frequency_eV": 1.49, "highest_plasma_frequency_eV": 7.39, "resistivity_times_mean_free_path_along_best_axis_1e-16_ohm_m2": 6.33, "resistivity_times_mean_free_path_along_worst_axis_1e-16_ohm_m2": 154}, "structure": {"cell": {"a": 4.358, "c": 6.99}, "sites": [["Hf", "2a", 0, 0, 0], ["Ru", "2c", 0, 0.5, 0.25], ["Rh", "2d", 0, 0.5, 0.75], ["Sn", "2b", 0, 0, 0.5]], "relaxed_in": "r²SCAN", "starting_structure": "a calculated one from the Alexandria database"}, "ground_state": {"method": "r²SCAN", "program": "dft", "energy_above_hull_meV_per_atom": 40, "magnetic_order": "none"}, "notes_on_the_results": {"notes": ["The plasma frequency is 1.49 eV in the ab plane and 7.39 along c, with a root mean square of 4.44. On their own k-mesh, these sums have 0.25 states per eV and atom at the Fermi level.", "The resistivity times λ is 154 × 10⁻¹⁶ Ω m² in the ab plane and 6.33 along c, with a harmonic mean of 17.6.", "Its free electrons move almost only along one direction. Such a metal often opens a gap by a Peierls distortion, which needs a larger cell or less symmetry than the relaxation allows.", "The remaining notes are on the crystal's structure and ground state.", "The crystal's relaxation began in space group F-43m with 4 atoms in the primitive cell, and didn't keep that symmetry."]}, "run_times": {"this_property": ["r²SCAN single point with band energies, 5 runs (4 atoms, 9×9×9 k-mesh): from 16 s (bands at 114 k-points) to 35 s (bands at 652 k-points) on 4 vCPUs (Intel Xeon), summing to 2.0 min.", "BoltzTraP2, band interpolation and Boltzmann transport, 3 runs (4 atoms, 4 bands): from 11 s (652 irreducible k-points) to 16 s (114 irreducible k-points) on 4 vCPUs (AMD EPYC), summing to 41 s.", "Together these used 11 vCPU-minutes."]}}